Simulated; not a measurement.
{"formula": "FeSbTe", "space_group": "Pmn2_1", "property": "band gap", "method": {"name": "HSE06, without phonons or spin–orbit coupling", "program": "dft", "known_error": "In our tests HSE06 left no gap in two magnets that are measured to have one of about 1 eV or more."}, "notes": ["The calculation keeps the crystal's symmetry, so it could miss a gap that needs orbitals or charges to order, or atoms to pair.", "The remaining notes are on the crystal's structure and ground state.", "r²SCAN can give a metal moments that are too large, or that the real one lacks, and can choose the wrong order."], "caution": "The crystal's structure or ground state is in some doubt; see the notes after the results.", "values": {"band_gap_eV": 0.0}, "structure": {"cell": {"a": 3.664, "b": 6.412, "c": 5.455}, "sites": [["Fe", "2a", 0, 0.2474, 0], ["Sb", "2a", 0, 0.603, 0.2119], ["Te", "2a", 0, 0.8868, 0.7979]], "relaxed_in": "r²SCAN", "starting_structure": "a calculated one from the Open Quantum Materials Database"}, "ground_state": {"method": "r²SCAN", "program": "dft", "energy_above_hull_meV_per_atom": 78, "band_gap_eV": 0.0, "band_gap_with_spin_orbit_eV": 0.0, "magnetic_order": "antiferromagnetic"}, "notes_on_the_results": {"notes": ["The remaining notes are on the crystal's structure and ground state.", "The ground state's bands, in r²SCAN, touch or overlap only slightly, and that functional can close a real gap."]}, "run_times": {"this_property": ["HSE06 single point with band energies (6 atoms, 128 k-points, bands at 8 k-points, spin-polarised): 83 s on 16 vCPUs (AMD EPYC).", "PBEsol+U single point, 5 runs (6 atoms, 24 k-points, spin-polarised): 8 to 11 s each on 4 vCPUs (AMD EPYC), summing to 50 s.", "PBEsol+U search for the lowest filling of the orbitals (6 atoms, 24 k-points, spin-polarised, light settings): 20 s on 4 vCPUs (AMD EPYC).", "PBEsol+U single point (6 atoms, 24 k-points, spin-polarised): 30 s on 4 vCPUs (AMD EPYC).", "HSE06 single point with band energies (6 atoms, 128 k-points, bands at 8 k-points, spin-polarised): 6.9 min on 16 vCPUs (AMD EPYC).", "Together these used 2.3 vCPU-hours."]}}